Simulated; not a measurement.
{"formula": "Pb(NH3)2Cl2", "space_group": "C2/m", "property": "band gap", "method": {"name": "HSE06, without phonons or spin–orbit coupling, but for the values that name the coupling", "program": "dft", "known_error": "In our tests on ten halides of Tl or Pb, HSE06 without spin–orbit coupling missed the measured gap by 0.3 eV on average, either way."}, "notes": ["HSE06's band edges were sought on its k-mesh, at points where the ground state's bands lie at or near their edges, and where its own levels pointed to a narrower gap. So a place that symmetry doesn't fix is usually taken from those bands, and is only rough.", "The change that spin–orbit coupling makes to the gap is from HSE06 made self-consistent with it.", "In our tests on five halides of Tl or Pb, HSE06's gap with the coupling was 0.4 to 1.0 eV narrower than the measured one.", "Coordinates of k are in the reciprocal axes of the conventional cell."], "structure": {"cell": {"a": 13.128, "b": 4.3, "c": 5.931, "beta": 94.41}, "sites": [["Pb", "2a", 0, 0, 0], ["N", "4i", 0.1394, 0, 0.3478], ["H", "4i", 0.2101, 0, 0.288], ["H", "8j", 0.1345, 0.1886, 0.4501], ["Cl", "4i", 0.3888, 0, 0.2008]], "relaxed_in": "r²SCAN+rVV10", "starting_structure": "a calculated one from the Alexandria database"}, "values": {"band_gap_eV": 4.24, "gap_type": "indirect", "valence_top_at": "near k = (0.97, 0.41, 0)", "conduction_bottom_at": "zone-boundary point k = (1, 0, 0)", "least_direct_gap_eV": 4.58, "least_direct_gap_at": "zone-boundary point k = (1, 0, −0.5)", "band_gap_with_spin_orbit_eV": 3.81, "least_direct_gap_with_spin_orbit_eV": 4.15}, "ground_state": {"method": "r²SCAN+rVV10", "program": "dft", "energy_above_hull_meV_per_atom": 9, "band_gap_eV": 3.56, "band_gap_with_spin_orbit_eV": 3.15, "magnetic_order": "none"}, "notes_on_the_results": {"notes": ["The remaining notes are on the crystal's structure and ground state.", "The crystal's relaxation began in space group P-1 with 11 atoms in the primitive cell, and ended within 0.03 Å of the higher symmetry of space group C2/m.", "The crystal lies 9 meV per atom above another structure of this formula, one built by analogy with a form of MgN₂H₆Cl₂, in space group Imma."]}, "run_times": {"this_property": ["HSE06 single point with band energies, 2 runs (11 atoms): 7 s (40 k-points, bands at 6 k-points) and 11 s (32 k-points, bands at 2 k-points) on 16 vCPUs.", "HSE06+SOC single point with band energies (11 atoms, 32 k-points, bands at 2 k-points): 24 s on 16 vCPUs (AMD EPYC).", "Together these used 11 vCPU-minutes."]}}